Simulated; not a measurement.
{"formula": "La2O2(CN2)", "space_group": "P-3m1", "property": "dielectric response", "method": {"name": "r²SCAN perturbation theory, at 0 K", "program": "dft", "known_error": "In our tests against measurements, in r²SCAN, electronic permittivities of main-group and closed-shell compounds were typically 4% too high (65 crystals), and static ones under 20 were 4% off (85, mostly measured at room temperature)."}, "notes": ["The indices and the reflectance, at normal incidence, hold well below the gap and above the vibrations, and the polarisability is by Clausius and Mossotti's relation. A single permittivity is a mean over directions, and the single index and the reflectance follow from the mean electronic permittivity. The principal indices are listed lowest first, and the birefringence is their spread.", "Tensors have x along a and y in the plane of a and b, and a Born tensor is that of the atom at its site's listed position, with a row for each direction of the field.", "The listed frequencies are harmonic, at Γ and transverse, with each degenerate set given once. Stability away from Γ wasn't calculated.", "The remaining notes are on the crystal's structure and ground state.", "The gap in r²SCAN is typically 20 to 30% too narrow, by our tests."], "values": {"static_permittivity": 13.1, "electronic_permittivity": 3.96, "ionic_permittivity": 9.17, "refractive_index": 1.99, "principal_refractive_indices": [1.891, 1.891, 2.173], "birefringence": 0.282, "reflectance_below_the_gap": 0.11, "electronic_polarisability_Å3_per_formula_unit": 13.8, "static_permittivity_tensor": [[12.9, 0, 0], [0, 12.9, 0], [0, 0, 13.7]], "electronic_permittivity_tensor": [[3.58, 0, 0], [0, 3.58, 0], [0, 0, 4.72]], "born_charges_e": [{"site": "La", "mean": 4.12, "tensor": [[4.09, 0, 0], [0, 4.09, 0], [0, 0, 4.17]]}, {"site": "C", "mean": 1.64, "tensor": [[-0.26, 0, 0], [0, -0.26, 0], [0, 0, 5.45]]}, {"site": "O", "mean": -2.76, "tensor": [[-2.74, 0, 0], [0, -2.74, 0], [0, 0, -2.8]]}, {"site": "N", "mean": -2.18, "tensor": [[-1.22, 0, 0], [0, -1.22, 0], [0, 0, -4.1]]}], "infrared_active_frequencies_cm-1": [187, 215, 319, 420, 649, 2095], "permittivity_that_each_adds": [3.63, 2.04, 2.52, 0.81, 0.03, 0.14], "other_optical_frequencies_cm-1": [89, 196, 204, 374, 393, 1310], "highest_polar_longitudinal_frequency_cm-1": 2190}, "structure": {"cell": {"a": 3.999, "c": 8.404}, "sites": [["La", "2d", "1/3", "2/3", 0.3173], ["C", "1a", 0, 0, 0], ["O", "2d", "1/3", "2/3", 0.6034], ["N", "2c", 0, 0, 0.1462]], "relaxed_in": "r²SCAN", "starting_structure": "a calculated one, made by putting other elements into a structure from the Materials Project or the Crystallography Open Database and relaxing it with the learned potential PET-OMat"}, "ground_state": {"method": "r²SCAN", "program": "dft", "energy_above_hull_meV_per_atom": 0, "magnetic_order": "none"}, "notes_on_the_results": {"notes": ["Of the 9.17 that the ions add to the mean permittivity, 3.63 comes from the vibration at 187 cm⁻¹ (kinetic energy 57% N, 27% C and 15% La), 2.52 from that at 319 cm⁻¹ (90% O) and 2.04 from that at 215 cm⁻¹ (58% N, 22% C and 16% La). The polar vibrations' mean frequency, weighted by what each adds and taken over inverse squares, is 227 cm⁻¹.", "The lowest optical vibration's kinetic energy is 89% La, and the highest one's 70% C and 29% N.", "The structure's symmetry forbids piezoelectricity."]}, "run_times": {"this_property": ["r²SCAN DFPT Γ-point phonons, permittivity and Born charges with their ground state (7 atoms, 108 k-points, further k-points of its own for the field's response): 12 s on 16 vCPUs (AMD EPYC)."]}}